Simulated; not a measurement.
{"what": "the Zn 2p XPS line, atom by atom", "series": ["the Zn 2p line in this stack, by the atom's bonds and depth, with typical atoms of the commonest and the most unlike bondings"], "stack": "amorphous SiO₂ on amorphous InGaZnO₄", "model": "The clean cell has 245 atoms and is 11.0 × 11.0 Å in the plane. It repeats 14 Å of amorphous InGaZnO₄ and 12 Å of amorphous SiO₂, with no vacuum. The periodic stack has 14 Å of amorphous InGaZnO₄ and 12 Å of amorphous SiO₂, with two abrupt interfaces and no hydrogen. Both glasses were melted and quenched together, with walls to keep their cations from mixing, on the learned potential NEP89, and then annealed on the learned potential PET-MAD, while a restraint kept the layers from polarising along the normal. This one was chosen from 8 that r²SCAN relaxed, by their energies, gaps, built-in fields and odd coordinations. r²SCAN aged it by keeping whichever of 644 local disturbances lowered it, and relaxed its atoms and its period at a fixed area. The disorder of so small a cell leaves a built-in field of about 0.6 V/nm in the amorphous SiO₂, in r²SCAN. It is one model of many possible local structures.", "method": "XPS binding energies by ΔSCF in VASP 6.6.1, with plane waves to 420 eV and PAW potentials, in the screened hybrid HSE06, the meta-GGA r²SCAN and the GGA PBEsol, each self-consistent. A binding energy is the total energy with one core electron taken from one atom, less the ground state's, with the atoms held. The valence electrons relax about the hole. The hole is spherical and has no spin, and the other core electrons are frozen, so there are no multiplets, spin–orbit splittings, satellites or widths. The structures were relaxed beforehand in our DFT code's HSE06. The runs have the one k-point (¼, ¼, ¼). The electron leaves the cell, and the hole's periodic images are removed by this study's own solution of Komsa and Pasquarello's model, with the layers' calculated optical permittivities. That leaves a lone hole at its nearest interface, with the thick layer on each side going on for ever, and with any layer of under 8.5 Å between them as it is. No layer has free carriers. The PAW files are Ga_d, In_d, O, Si_GW and Zn. VASP's warning from BRMIX comes once, as a charged cell's run starts from neutral atoms' densities, and is harmless there. Where mixing didn't settle, a run went on by direct minimisation, and any error from FEXCP is that first try's.", "known_errors": "Against measurements, this study's HSE06 values (r²SCAN's at metals) were off on average by 0.32 eV (28.4%) in 55 shifts of atoms at interfaces or defects (with the right sign in 50 of the 51 of 0.3 eV or more), 0.33 eV (12.1%) in 16 shifts between layers (with the right sign in 16 of the 16 of 0.3 eV or more) and 0.42 eV (42% of a typical shift of 1 eV) in 38 lines counted from another element's or from a metal's Fermi level. Our marks are 25% with nine right signs in ten for each of the first two groups, and 0.5 eV for the third. By those, the first misses. Without GeO₂'s values, whose miss led us to change Ge's PAW file, the first group was 0.29 eV (26.6%) off, and the first misses. 49 more measured values have no calculated one. A measured peak's assignment to a bonding is itself often inferred, and some were measured on another shell, as Ga's and Ge's 3d. As a test of the frozen core, HSE06's shifts between gas molecules were set against all-electron ΔSCF in PySCF: Zn 2p was, on average over 2 shifts, 0.07 eV (5%) too small. In r²SCAN, a cell of twice the area moved six shifts in three clean stacks by up to 0.04 eV (4% of a shift of 1 eV), and a 4 × 4 mesh of k-points by up to 0.01. A shift between two layers includes this model's interface dipole. Its error can only be judged from the band offsets, which have the functional's own error too. In our DFT code's HSE06 its barrier for holes from amorphous InGaZnO₄ into amorphous SiO₂, as a mean over its interfaces, is 0.81 eV (51%) under one laboratory's measurement.", "conventions": "A shift is positive where the binding energy is higher, and counts from a layer's mean line in the clean stack: Zn 2p from that of the amorphous InGaZnO₄. A mean line is that of the layer's regular inner atoms, with their mean initial state and the mean screening of up to three of them. A shift's initial-state part is that of the core's Kohn–Sham level in the ground state, and its final-state part is the rest, which comes from how the hole is screened. Each binding energy is calculated as a difference from the same line in a gas, and put on an absolute scale by the measured Zn 2p₃/₂ at 1029.1 eV in Zn (as given in J. Chem. Phys., 68, 696, 1978). A shift uses no measured value. The valence edge of amorphous InGaZnO₄ is its bulk's, at the layer's middle in the clean stack, in each functional's own bands, and a crystal's includes spin–orbit coupling. Its distance from this cell's last filled level is our DFT code's, with r²SCAN's for PBEsol. A measurement from the Fermi level is higher by that level's height over the edge. An IAO charge is an atom's charge in our DFT code's intrinsic atomic orbitals, in HSE06, without the hole. Atoms keep their numbers in the clean stack. A depth counts from the plane that divides two layers, which an interface's own atoms can lie on either side of. Interface 1 is amorphous InGaZnO₄ under amorphous SiO₂. Interface 2 is amorphous InGaZnO₄ over amorphous SiO₂.", "mean_lines": [{"line": "Zn 2p", "layer": "amorphous InGaZnO₄", "inner_atoms": 12, "of_which_a_hole_counts_in_the_mean": 3, "shift_eV": "the zero", "Zn 2p₃/₂ binding energy from the valence edge of amorphous InGaZnO₄, eV": {"HSE06": 1019.2, "r²SCAN": 1019.91, "PBEsol": 1020.07}, "standard_deviation_of_their_initial_state_shifts_in_PBEsol_eV": 0.22, "slope_of_the_layer's_initial_state_shifts_along_z_in_PBEsol_eV_per_nm": -0.1, "part of the line that is screening by the other layers, in the continuum model, eV": 0.05}], "atoms_with_a_hole": [{"atom": "Zn58", "place": "5.5 Å into the amorphous InGaZnO₄ from interface 1", "bonds_angstrom": {"O78": 1.93, "O221": 1.966, "O73": 2.039, "O192": 2.059}, "iao_charge": 1.5, "Zn 2p shift, eV": {"HSE06": -0.14, "r²SCAN": -0.14, "PBEsol": -0.11}, "parts_of_PBEsol's_shift_eV": {"initial_state": -0.06, "final_state": -0.05}}, {"atom": "Zn50", "place": "3.8 Å into the amorphous InGaZnO₄ from interface 1", "bonds_angstrom": {"O70": 1.964, "O209": 2.043, "O78": 2.132, "O220": 2.135, "O114": 2.176}, "iao_charge": 1.53, "Zn 2p shift, eV": {"HSE06": -0.23, "r²SCAN": -0.23, "PBEsol": -0.22}, "parts_of_PBEsol's_shift_eV": {"initial_state": -0.24, "final_state": 0.02}}, {"atom": "Zn56", "place": "0.3 Å into the amorphous InGaZnO₄ from interface 1", "bonds_angstrom": {"O63": 1.959, "O67": 1.978, "O130": 2.014, "O194": 2.043, "O105": 2.279}, "iao_charge": 1.55, "Zn 2p shift, eV": {"HSE06": -0.03, "r²SCAN": -0.02, "PBEsol": -0.01}, "parts_of_PBEsol's_shift_eV": {"initial_state": -0.29, "final_state": 0.28}}, {"atom": "Zn52", "place": "0.1 Å into the amorphous InGaZnO₄ from interface 1", "bonds_angstrom": {"O184": 1.939, "O245": 1.982, "O67": 1.988, "O64": 2.054}, "iao_charge": 1.53, "Zn 2p shift, eV": {"HSE06": 0.35, "r²SCAN": 0.35, "PBEsol": 0.3}, "parts_of_PBEsol's_shift_eV": {"initial_state": 0.08, "final_state": 0.22}}, {"atom": "Zn59", "place": "2.0 Å into the amorphous InGaZnO₄ from interface 2", "bonds_angstrom": {"O119": 1.989, "O222": 2.035, "O117": 2.139, "O95": 2.139, "O90": 2.184}, "iao_charge": 1.54, "Zn 2p shift, eV": {"HSE06": 0.34, "r²SCAN": 0.3, "PBEsol": 0.28}, "parts_of_PBEsol's_shift_eV": {"initial_state": 0.0, "final_state": 0.28}}, {"atom": "Zn44", "place": "3.5 Å into the amorphous InGaZnO₄ from interface 2", "bonds_angstrom": {"O134": 1.903, "O133": 1.915, "O232": 1.952}, "bond_angles_degrees": [112, 117, 124], "iao_charge": 1.51, "Zn 2p shift, eV": {"HSE06": 0.23, "r²SCAN": 0.22, "PBEsol": 0.2}, "parts_of_PBEsol's_shift_eV": {"initial_state": 0.34, "final_state": -0.14}}, {"atom": "Zn45", "place": "6.0 Å into the amorphous InGaZnO₄ from interface 2", "bonds_angstrom": {"O237": 1.968, "O106": 2.034, "O62": 2.049, "O225": 2.05}, "iao_charge": 1.5, "Zn 2p shift, eV": {"HSE06": -0.19, "r²SCAN": -0.18, "PBEsol": -0.18}, "parts_of_PBEsol's_shift_eV": {"initial_state": -0.18, "final_state": 0.0}}, {"atom": "Zn46", "place": "6.3 Å into the amorphous InGaZnO₄ from interface 2", "bonds_angstrom": {"O192": 1.949, "O242": 1.998, "O69": 2.052, "O227": 2.093}, "iao_charge": 1.52, "Zn 2p shift, eV": {"HSE06": 0.21, "r²SCAN": 0.2, "PBEsol": 0.17}, "parts_of_PBEsol's_shift_eV": {"initial_state": 0.12, "final_state": 0.05}}], "agreement_of_the_functionals_on_those_shifts": {"margin": 0.1, "all methods": {"on_each_atom's_sign": {"agree": 7, "disagree": 0, "too_close_to_tell": 1}, "on_each_pair's_order": {"agree": 19, "disagree": 0, "too_close_to_tell": 9}}, "r²SCAN against HSE06": {"on_each_atom's_sign": {"agree": 7, "disagree": 0, "too_close_to_tell": 1}, "on_each_pair's_order": {"agree": 21, "disagree": 0, "too_close_to_tell": 7}, "mean_difference": -0.005, "mean_absolute_difference_as_percent_of_the_mean_size": 4.7, "mean_absolute_difference_in_changes_between_atoms_as_percent_of_their_mean_size": 6.0}, "PBEsol against HSE06": {"on_each_atom's_sign": {"agree": 7, "disagree": 0, "too_close_to_tell": 1}, "on_each_pair's_order": {"agree": 20, "disagree": 0, "too_close_to_tell": 8}, "mean_difference": -0.0137, "mean_absolute_difference_as_percent_of_the_mean_size": 14.5, "mean_absolute_difference_in_changes_between_atoms_as_percent_of_their_mean_size": 14.5}}, "PBEsol's initial-state shifts of all the Zn atoms, with no hole": [{"layer": "amorphous InGaZnO₄", "bonded_to": "three O", "atoms": 1, "mean_eV": 0.34}, {"layer": "amorphous InGaZnO₄", "bonded_to": "four O", "atoms": 15, "mean_eV": 0.0, "range_eV": [-0.32, 0.36]}, {"layer": "amorphous InGaZnO₄", "bonded_to": "five O", "atoms": 4, "mean_eV": -0.17, "range_eV": [-0.29, 0.0]}], "median minutes for one hole on 32 CPUs, with each functional starting from the last one's orbitals": {"PBEsol": 6.4, "r²SCAN": 6.2, "HSE06": 59.3}, "run_times": ["single points of the ground state in VASP, in PBEsol, then r²SCAN, then HSE06 (245 atoms): 4,713 s on 32 vCPUs (Intel Xeon).", "single points with a core hole in VASP, in PBEsol, then r²SCAN, then HSE06, 8 runs (245 atoms): 2,854 to 5,016 s each on 32 vCPUs (AMD EPYC, Intel Xeon)."]}